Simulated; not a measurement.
{"material": "amorphous W₆₄Mo₃₆", "family": "amorphous metals", "design": {"base": "W", "second": "Mo", "second_percent": 36, "third": null, "third_percent": 0, "fourth": null, "fourth_percent": 0}, "nominal_atomic_percent": {"Mo": 36.0, "W": 64.0}, "method": "One cell of this glass, which learned potentials quenched from the melt and DFT then relaxed. One cell's values scatter about the glass's. So fast a quench leaves more disorder than a real glass has, and the composition may really crystallise or unmix. VASP then calculated the cells in r²SCAN at one k-point, without spin. A cell counts as relaxed if no force is over 0.15 eV/Å. For the moduli, our DFT code relaxed the atoms of this cell further, to a tolerance of 0.01 eV/Å, in r²SCAN at one k-point, at VASP's volume and with spin treated as in VASP. No atom moved by more than 0.02 Å. Our DFT code then relaxed the atoms again under each of six strains, at ±1%. A cell gives no moduli if an atom then moves by over 0.15 Å. One k-point is coarse for a metal, so a finer mesh could move the moduli either way. The moduli are Voigt's averages, an upper bound. Neighbours are counted within the mean of their solid-angle shells, and their means are over the atoms. The mean bond length averages each kind of bond's median. The formation energy is from the elements' crystals and molecules, whose runs had their own cutoff and k-meshes, with no correction.", "check_against_measurements": {"summary": "Against measurements on amorphous metals, this method's mean error, and its root-mean-square error in a change, were: density 3% high and 9% (31 cases); Young's modulus 9% low and 17% (58 cases, and 2 with no value). Over amorphous materials of all sorts, they were 1% high and 2% for 50 bond lengths, and 1% high and 13% for 53 coordination numbers. No formation energy or thermal conductivity was compared. Magnetisations were compared almost only for alloys rich in Fe, Co and Ni. The spins start parallel, so a dilute alloy can keep a moment here and really be no ferromagnet, as Co₄₅Y₅₅ did, with 0.12 T. Moduli for which DFT relaxed the atoms under strain, as here, weren't compared with measurements. In those that were, a learned potential proposed how the atoms shift, which relaxes them less fully, and so gives stiffer values. So this record's method is probably further below measured moduli, on average, than that comparison shows.", "properties": {"density": {"bar": "missed, with an error in a change of 9%, against a bar of 5.5% and 80% for predicting no change", "least_change_taken_as_resolved": "10%"}, "Young's modulus": {"bar": "unchecked", "least_change_taken_as_resolved": "22%"}}}, "atoms_in_the_cell": {"Mo": 36, "W": 64}, "density_g_per_cm3": 15.469, "youngs_modulus_gpa": 163.843, "mean_coordination": 12.88, "mean_bond_length_angstrom": 2.885, "formation_energy_ev_per_atom": 0.413, "bulk_modulus_gpa": 265.605, "shear_modulus_gpa": 58.633, "failures": [], "structure_from_the_learned_potential": {"cubic_cell_side_angstrom": 11.784, "positions_angstrom": {"Mo": [[2.388, 11.552, 10.055], [11.043, 8.908, 0.173], [4.52, 9.919, 7.461], [8.08, 3.824, 4.12], [2.313, 10.511, 2.887], [8.318, 1.247, 5.894], [5.409, 8.931, 0.488], [0.603, 0.887, 3.4], [10.251, 6.608, 10.234], [11.045, 11.469, 10.307], [1.663, 8.451, 4.294], [9.97, 0.17, 0.942], [6.14, 8.209, 5.412], [9.153, 9.116, 1.919], [11.032, 7.757, 3.311], [5.165, 11.777, 11.558], [0.673, 1.931, 10.815], [1.416, 9.048, 10.304], [6.522, 1.623, 3.797], [5.718, 7.003, 10.494], [2.307, 2.991, 3.019], [11.585, 3.604, 4.072], [11.246, 8.725, 6.009], [7.955, 0.346, 10.278], [11.114, 4.334, 11.595], [7.909, 7.766, 0.182], [0.859, 6.497, 11.058], [0.186, 4.099, 6.559], [7.939, 4.981, 11.586], [6.435, 2.635, 10.755], [4.034, 9.35, 9.934], [11.726, 2.382, 1.506], [2.635, 0.918, 1.171], [7.758, 6.07, 6.366], [9.501, 3.623, 6.464], [5.897, 7.768, 7.956]], "W": [[1.934, 9.128, 7.308], [6.586, 4.03, 1.903], [11.395, 1.399, 6.058], [4.758, 3.388, 4.445], [0.356, 11.15, 7.942], [9.118, 9.615, 10.497], [7.43, 10.625, 0.66], [2.89, 0.231, 7.161], [5.228, 11.201, 2.355], [8.077, 7.058, 9.212], [0.719, 11.085, 0.719], [6.239, 4.895, 8.92], [1.469, 2.148, 8.363], [4.738, 4.552, 11.245], [6.603, 9.679, 9.819], [0.732, 6.479, 5.537], [9.965, 10.988, 5.455], [10.269, 6.484, 1.217], [3.488, 7.412, 6.077], [3.925, 8.015, 2.91], [2.152, 3.851, 0.582], [2.278, 4.474, 9.889], [11.498, 4.284, 9.055], [10.397, 1.876, 8.487], [1.187, 11.036, 5.305], [10.971, 8.759, 8.838], [11.226, 10.296, 3.164], [0.811, 5.549, 2.397], [1.284, 8.193, 1.525], [9.573, 4.054, 1.999], [0.888, 6.734, 8.217], [3.888, 5.004, 2.173], [2.243, 2.356, 5.638], [4.372, 2.935, 8.18], [5.205, 0.428, 9.059], [9.731, 1.676, 3.634], [2.593, 4.737, 7.24], [10.14, 6.345, 7.344], [5.249, 1.118, 6.378], [3.56, 2.078, 10.631], [4.706, 2.272, 1.57], [6.578, 8.824, 2.882], [6.719, 3.489, 6.348], [6.356, 10.907, 4.901], [5.881, 6.479, 1.338], [7.497, 1.549, 1.248], [9.489, 2.368, 10.978], [7.008, 10.856, 7.483], [5.619, 6.007, 4.041], [8.769, 4.347, 9.035], [3.434, 6.815, 9.069], [3.142, 9.94, 0.576], [3.66, 0.783, 4.068], [3.881, 10.026, 4.979], [8.572, 8.748, 7.247], [8.821, 8.679, 4.634], [5.08, 5.497, 6.591], [10.102, 5.763, 4.593], [7.493, 1.966, 8.343], [8.286, 11.337, 3.176], [8.083, 6.433, 2.928], [3.268, 6.916, 0.165], [9.5, 11.249, 7.991], [2.757, 5.175, 4.604]]}}, "structure_relaxed_by_dft": {"cubic_cell_side_angstrom": 11.778, "positions_angstrom": {"Mo": [[2.356, 11.461, 10.074], [11.195, 8.805, 0.24], [4.498, 9.921, 7.532], [8.064, 3.729, 4.06], [2.279, 10.512, 2.922], [8.221, 1.209, 5.954], [5.406, 8.962, 0.543], [0.665, 0.937, 3.339], [10.419, 6.688, 10.166], [10.963, 11.482, 10.502], [1.62, 8.605, 4.346], [9.94, 0.196, 1.114], [6.197, 8.252, 5.437], [9.28, 9.058, 1.961], [11.095, 7.726, 3.311], [5.183, 11.714, 11.637], [0.717, 1.89, 10.623], [1.36, 8.888, 10.311], [6.479, 1.6, 3.818], [5.746, 7.011, 10.455], [2.231, 3.021, 2.899], [11.458, 3.394, 4.016], [11.321, 8.88, 6.092], [7.909, 0.33, 10.331], [10.999, 4.215, 11.375], [7.914, 7.711, 0.165], [0.899, 6.262, 11.152], [0.136, 4.236, 6.383], [7.995, 5.087, 11.507], [6.327, 2.606, 10.741], [3.993, 9.352, 9.96], [11.69, 2.267, 1.324], [2.7, 0.838, 1.117], [7.824, 6.059, 6.165], [9.415, 3.644, 6.488], [5.95, 7.739, 7.933]], "W": [[1.918, 9.234, 7.381], [6.642, 3.956, 1.757], [11.266, 1.426, 6.193], [4.678, 3.47, 4.433], [0.371, 11.329, 8.175], [9.17, 9.56, 10.595], [7.535, 10.54, 0.734], [2.893, 0.292, 7.198], [5.222, 11.186, 2.42], [8.161, 7.034, 9.184], [0.696, 11.021, 0.801], [6.26, 4.842, 8.894], [1.458, 2.254, 8.199], [4.759, 4.562, 11.235], [6.635, 9.673, 9.858], [0.748, 6.595, 5.509], [9.863, 10.974, 5.655], [10.273, 6.387, 1.143], [3.525, 7.527, 6.005], [4.074, 8.091, 2.965], [2.147, 3.748, 0.421], [2.466, 4.538, 9.721], [11.666, 4.419, 8.878], [10.335, 1.992, 8.736], [1.11, 11.217, 5.384], [10.888, 8.939, 8.782], [11.144, 10.37, 3.344], [0.577, 5.204, 2.235], [1.469, 7.724, 1.701], [9.529, 3.936, 1.925], [0.907, 6.824, 8.163], [3.84, 5.054, 2.084], [2.148, 2.44, 5.541], [4.36, 2.957, 8.096], [5.161, 0.424, 9.101], [9.724, 1.536, 3.655], [2.612, 4.804, 7.056], [10.126, 6.456, 7.26], [5.21, 1.104, 6.366], [3.559, 2.024, 10.555], [4.661, 2.297, 1.543], [6.722, 8.77, 2.903], [6.688, 3.474, 6.268], [6.263, 10.843, 4.939], [5.928, 6.469, 1.355], [7.413, 1.413, 1.354], [9.251, 2.358, 11.176], [6.965, 10.909, 7.521], [5.677, 5.978, 4.017], [8.842, 4.411, 8.997], [3.422, 6.92, 8.913], [3.071, 9.801, 0.616], [3.648, 0.871, 4.074], [3.777, 10.116, 5.07], [8.557, 8.819, 7.304], [8.944, 8.553, 4.735], [5.086, 5.54, 6.575], [10.076, 5.639, 4.458], [7.417, 1.998, 8.376], [8.237, 11.222, 3.297], [8.159, 6.357, 2.839], [3.403, 6.933, 0.047], [9.4, 11.391, 8.162], [2.753, 5.305, 4.488]]}}, "run_times": ["tight r²SCAN relaxation in our DFT code, 5 runs (100 atoms): 44 to 97 s each on 16 vCPUs (AMD EPYC, Intel Xeon).", "r²SCAN relaxations in our DFT code at a strain of each sign, 28 runs (100 atoms): 62 to 164 s each on 16 vCPUs (AMD EPYC, Intel Xeon)."]}